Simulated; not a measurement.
{"formula": "GdAuSn", "space_group": "P6_3mc", "property": "plasma frequency and Fermi velocity", "method": {"name": "r²SCAN", "program": "The DFT code and BoltzTraP2 26.3.1", "known_error": "In our tests on 28 metals, its plasma frequencies missed the measured ones by 13% in the median and were mostly too high, most of all in the magnets Fe and FeSn, at 1.7 and 2.6 times the measured."}, "notes": ["BoltzTraP2 interpolated the bands from 868 irreducible k-points. The sums over the Fermi surface are at 300 K, without spin–orbit coupling. The plasma frequency is Drude's, unscreened. All electrons are taken to have one mean free path λ, which isn't calculated. Correlations that make electrons heavier are left out.", "These are the figures of the magnetic order that is given, and can change much with that order.", "The remaining notes are on the crystal's structure and ground state.", "A real form can lie above another if it is made at high pressure or temperature. DFT can also misrank two forms, as r²SCAN puts rutile above anatase, and hcp Co above bcc.", "r²SCAN can choose the wrong magnetic order in a metal."], "caution": "Some of these results are doubtful; see the notes after them.", "structure": {"cell": {"a": 4.7, "c": 7.505}, "sites": [["Gd", "2a", 0, 0, 0], ["Au", "2b", "1/3", "2/3", 0.1755], ["Sn", "2b", "1/3", "2/3", 0.7754]], "relaxed_in": "r²SCAN", "starting_structure": "a calculated one from the Materials Project"}, "values": {"plasma_frequency_eV": 1.48, "rms_fermi_velocity_1e5_m_per_s": 4.02, "resistivity_times_mean_free_path_1e-16_ohm_m2": 124, "lowest_plasma_frequency_eV": 1.09, "highest_plasma_frequency_eV": 1.63, "resistivity_times_mean_free_path_along_best_axis_1e-16_ohm_m2": 118, "resistivity_times_mean_free_path_along_worst_axis_1e-16_ohm_m2": 139}, "ground_state": {"method": "r²SCAN", "program": "dft", "energy_above_hull_meV_per_atom": 33, "magnetic_order": "antiferromagnetic"}, "notes_on_the_results": {"notes": ["The plasma frequency is 1.63 eV in the ab plane and 1.09 along c, with a root mean square of 1.48. On their own k-mesh, these sums have 0.12 states per eV and atom at the Fermi level.", "The resistivity times λ is 118 × 10⁻¹⁶ Ω m² in the ab plane and 139 along c, with a harmonic mean of 124.", "In this method it has few carriers, whose number rests on a slight overlap of the bands, so these figures are only rough.", "The remaining notes are on the crystal's structure and ground state.", "The crystal lies 33 meV per atom above another structure of this formula, one from the Materials Project in space group F-43m.", "A non-collinear magnetic order, of which none was calculated, is likely to be lower."]}, "run_times": {"this_property": ["r²SCAN single point with band energies, 8 runs (12 atoms, 378 k-points, spin-polarised): from 47 s (bands at 60 k-points) to 5.5 min (bands at 320 k-points) on 16 vCPUs, summing to 18 min.", "BoltzTraP2, band interpolation and Boltzmann transport, 4 runs (12 atoms, 8 bands): from 2 s (140 irreducible k-points) to 7 s (868 irreducible k-points) on 4 vCPUs (AMD EPYC), summing to 16 s.", "Together these used 4.8 vCPU-hours."]}}